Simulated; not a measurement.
{"material": "Nb₃Au on F-terminated diamond(001)", "family": "contacts to diamond", "design": {"semiconductor": "diamond", "face": "(001)", "contact": "Nb3Au", "termination": "F"}, "name": "Nb₃Au on F-terminated diamond(001)", "semiconductor": "diamond", "semiconductor_face": "(001)", "contact": "Nb3Au", "contact_structure": "relaxed from COD 1510254", "contact_space_group": "Pm-3n", "spin": "none, so any magnetic order is left out", "terminating_element": "F", "segregated_element": null, "method": "Periodic cells of alternating semiconductor and contact, each with two interfaces and its own orientation of the contact, which takes the strain. The learned potential PET-MAD chose each cell's endings and arrangement. Our DFT code then relaxed all but the semiconductor's middle in r²SCAN (PAW, 480 eV). A barrier joins r²SCAN's Fermi level to the bulk's HSE06 band edges through the electrostatic potential in that middle, with spin–orbit coupling in the valence edge. It and the interface energy are means of the cell's two interfaces. The interface energy is against the bulk semiconductor and the strained contact, whose strain energy is the learned potential's, at the chemical potentials given, which are in the middle of any range that is left free, and against the pure element for any added atoms. That with no reservoir has each cell at the potentials that favour it least, of those that the two crystals allow. A relaxation has settled once its forces are under 0.12 eV/Å and the next step promises under 0.03 eV, or once they are under 0.35 eV/Å and two steps have gained under 0.03 eV.", "check_against_measurements": {"summary": "This method failed its comparison with measurements on such contacts. Against published hole barriers of 38 contacts on bare or terminated diamond, it was 0.62 eV off (root mean square), and 0.31 eV too high on average. The difference between two contacts or terminations was 0.66 eV off, which ties with the 0.67 eV of predicting none. Compounds and interface energies are unchecked. That comparison came before terminated faces were made to keep their order, and a rerun of most of those cases was no better. The calculated gap is 5.30 eV, against a measured 5.47 (as quoted by Baumann and Nemanich, Journal of Applied Physics 83, 2072, 1998). So these values are this method's, and aren't known to be a real contact's.", "properties": {}}, "notes": ["the interface energy includes the added atoms' binding, against their own gas or crystal, so it can be negative", "every interface is clean and at 0 K; the search lets the outer 3 to 4 Å of each crystal mix, which for a reactive metal can take up most or all of the contact, as that may be only 11 Å thick", "the search is short and can miss the lowest arrangement, and the barriers have no image lowering or band bending", "the k-mesh is shifted to leave out the zone's centre, so states at a band's very edge aren't sampled; a negative barrier means that the Fermi level lies in the band, and its size is rough", "VASP supplied the band edges' small steps from the k-mesh to the true extrema, and the spin–orbit shift", "each face has one terminating atom for each of its outer atoms, and the search favoured arrangements that keep that layer on it under the contact"], "caution": "Some of these results are doubtful; see the notes after them.", "electron_barrier_eV": 0.55, "hole_barrier_eV": 4.74, "hse06_band_gap_eV": 5.3, "interface_energy_J_per_m2": -1.95, "interface_energy_with_no_reservoir_J_per_m2": -1.92, "values_are": "means over the cells", "cells_without_a_result": 0, "barrier_standard_error_eV": 0.16, "barrier_standard_error_is": "from the 0.23 eV by which such a contact's cells usually scatter", "chemical_potentials_against_the_elements_eV": {"C": 0.0, "Nb": -0.09, "Au": -0.26}, "cells": [{"contact_face": "(110)", "contact_strains_percent": [2.4, -3.5], "area_angstrom2": 38.0, "formula": "C120Au8F12Nb22", "electron_barrier_eV": 0.67, "hole_barrier_eV": 4.63, "interface_energy_J_per_m2": -2.04, "k_mesh": [6, 4, 1], "largest_force_eV_per_angstrom": 0.37, "relaxation_settled": false, "thickest_mixed_layer_angstrom": 0.0, "contact_atoms": 30, "contact_atoms_over_3.6_angstrom_from_the_semiconductors": 30, "structure_from_the_learned_potential": {"lattice_angstrom": [[5.035, 0.0, 0.0], [0.0, 7.553, 0.0], [-0.016, 1.301, 36.327]], "species": ["Nb", "Nb", "Nb", "Nb", "Au", "Au", "Nb", "Nb", "F", "F", "F", "F", "F", "F", "C", "C", "C", "C", "C", "C", "C", "C", "C", "C", "C", "C", "C", "C", "C", "C", "C", "C", "C", "C", "C", "C", "C", "C", "C", "C", "C", "C", "C", "C", "C", "C", "C", "C", "C", "C", "C", "C", "C", "C", "C", "C", "C", "C", "C", "C", "C", "C", "C", "C", "C", "C", "C", "C", "C", "C", "C", "C", "C", "C", "C", "C", "C", "C", "C", "C", "C", "C", "C", "C", "C", "C", "C", "C", "C", "C", "C", "C", "C", "C", "C", "C", "C", "C", "C", "C", "C", "C", "C", "C", "C", "C", "C", "C", "C", "C", "C", "C", "C", "C", "C", "C", "C", "C", "C", "C", "C", "C", "C", "C", "C", "C", "C", "C", "C", "C", "C", "C", "C", "C", "F", "F", "F", "F", "F", "F", "Nb", "Nb", "Au", "Au", "Nb", "Nb", "Nb", "Nb", "Nb", "Nb", "Au", "Au", "Nb", "Nb", "Nb", "Nb", "Nb", "Nb", "Au", "Au", "Nb", "Nb"], "cartesian_positions_angstrom": [[3.774, 2.929, -14.829], [1.256, 2.934, -14.828], [2.513, 5.754, -13.942], [5.031, 0.102, -13.924], [5.029, 4.839, -13.119], [2.512, 1.02, -13.126], [2.506, 3.765, -12.266], [5.024, 2.094, -12.253], [1.238, 1.25, -10.106], [1.269, 3.76, -10.104], [3.789, 6.294, -10.104], [1.255, 6.297, -10.096], [3.802, 1.264, -10.1], [3.774, 3.778, -10.116], [3.331, 6.288, -8.822], [1.713, 6.295, -8.814], [1.709, 1.257, -8.805], [3.327, 1.261, -8.799], [1.721, 3.776, -8.781], [3.32, 3.778, -8.794], [1.336, 5.04, -8.018], [3.697, 7.547, -8.027], [1.332, 0.0, -8.022], [3.704, 2.521, -8.022], [1.33, 2.516, -8.022], [3.705, 5.033, -8.022], [5.035, 2.512, -7.201], [0.002, 5.035, -7.204], [5.032, -0.0, -7.206], [2.518, 0.003, -7.038], [2.522, 5.04, -7.032], [2.515, 2.515, -7.034], [5.034, 6.299, -6.278], [-0.0, 1.256, -6.274], [0.0, 3.773, -6.276], [2.517, 6.299, -6.177], [2.512, 1.259, -6.175], [2.519, 3.774, -6.178], [1.245, 6.295, -5.336], [3.787, 1.258, -5.337], [1.242, 1.261, -5.331], [3.791, 6.297, -5.337], [3.79, 3.774, -5.335], [1.246, 3.776, -5.336], [3.787, 5.035, -4.448], [1.245, 7.554, -4.446], [1.249, 5.037, -4.448], [3.788, 2.516, -4.447], [3.79, 0.0, -4.449], [1.247, 2.52, -4.446], [2.518, 0.0, -3.561], [2.518, 2.518, -3.561], [2.518, 5.036, -3.561], [0.0, 0.0, -3.561], [0.0, 2.518, -3.561], [0.0, 5.036, -3.561], [2.518, 1.259, -2.67], [2.518, 3.777, -2.67], [2.518, 6.294, -2.67], [0.0, 1.259, -2.67], [0.0, 3.777, -2.67], [5.036, 6.294, -2.67], [3.777, 6.294, -1.78], [3.777, 1.259, -1.78], [3.777, 3.777, -1.78], [1.259, 6.294, -1.78], [1.259, 1.259, -1.78], [1.259, 3.777, -1.78], [3.777, 7.553, -0.89], [3.777, 2.518, -0.89], [3.777, 5.036, -0.89], [1.259, 7.553, -0.89], [1.259, 2.518, -0.89], [1.259, 5.036, -0.89], [0.0, 5.036, 0.0], [0.0, 0.0, 0.0], [0.0, 2.518, 0.0], [2.518, 5.036, 0.0], [2.518, 0.0, 0.0], [2.518, 2.518, 0.0], [0.0, 6.294, 0.89], [0.0, 1.259, 0.89], [0.0, 3.777, 0.89], [2.518, 6.294, 0.89], [2.518, 1.259, 0.89], [2.518, 3.777, 0.89], [1.259, 3.777, 1.78], [1.259, 6.294, 1.78], [1.259, 1.259, 1.78], [3.777, 3.777, 1.78], [3.777, 6.294, 1.78], [3.777, 1.259, 1.78], [1.259, 5.036, 2.67], [1.259, 7.553, 2.67], [1.259, 2.518, 2.67], [3.777, 5.036, 2.67], [3.777, 7.553, 2.67], [3.777, 2.518, 2.67], [2.518, 2.518, 3.561], [2.518, 5.036, 3.561], [2.518, 0.0, 3.561], [5.036, 2.518, 3.561], [5.036, 5.036, 3.561], [5.036, 0.0, 3.561], [2.51, 3.778, 4.447], [0.013, 3.776, 4.446], [0.009, 6.295, 4.451], [2.507, 1.259, 4.45], [2.508, 6.295, 4.445], [0.008, 1.258, 4.451], [3.78, 3.776, 5.29], [3.778, 1.26, 5.296], [3.773, 6.297, 5.295], [1.259, 6.295, 5.388], [1.26, 3.776, 5.384], [1.257, 1.259, 5.393], [3.782, 5.039, 6.149], [3.782, 2.518, 6.149], [3.77, 0.002, 6.154], [1.262, 5.036, 6.314], [1.262, 2.519, 6.319], [1.252, 7.548, 6.321], [2.595, 5.044, 7.132], [2.597, 2.508, 7.131], [4.962, 5.038, 7.138], [2.588, 0.002, 7.133], [4.963, 2.515, 7.14], [4.956, 7.563, 7.147], [2.972, 3.777, 7.879], [4.579, 3.778, 7.909], [2.958, 6.301, 7.928], [4.576, 6.292, 7.919], [2.969, 1.256, 7.932], [4.59, 1.262, 7.947], [2.459, 3.778, 9.181], [2.485, 6.297, 9.205], [0.011, 1.27, 9.228], [2.507, 1.27, 9.218], [5.034, 3.769, 9.221], [0.008, 6.294, 9.236], [5.013, 4.998, 11.451], [2.506, 3.453, 11.5], [2.497, 6.177, 12.313], [5.023, 2.29, 12.314], [5.018, 7.036, 13.136], [2.504, 1.42, 13.158], [3.763, 4.235, 14.028], [1.242, 4.231, 14.035], [2.5, 7.149, 14.994], [5.021, 1.302, 14.991], [5.016, 6.078, 15.892], [2.503, 2.38, 15.894], [2.498, 5.183, 16.878], [5.02, 3.272, 16.883], [1.243, 0.448, 17.764], [3.761, 0.46, 17.766], [2.498, 3.291, 18.655], [5.015, 5.171, 18.654], [5.018, 2.37, 19.649], [2.499, 6.088, 19.641], [2.497, 1.323, 20.532], [5.014, 7.14, 20.535]]}, "structure_relaxed_in_r2scan": {"lattice_angstrom": [[5.035, 0.0, 0.0], [0.0, 7.553, 0.0], [0.009, 1.421, 38.008]], "species": ["Nb", "Nb", "Nb", "Nb", "Au", "Au", "Nb", "Nb", "F", "F", "F", "F", "F", "F", "C", "C", "C", "C", "C", "C", "C", "C", "C", "C", "C", "C", "C", "C", "C", "C", "C", "C", "C", "C", "C", "C", "C", "C", "C", "C", "C", "C", "C", "C", "C", "C", "C", "C", "C", "C", "C", "C", "C", "C", "C", "C", "C", "C", "C", "C", "C", "C", "C", "C", "C", "C", "C", "C", "C", "C", "C", "C", "C", "C", "C", "C", "C", "C", "C", "C", "C", "C", "C", "C", "C", "C", "C", "C", "C", "C", "C", "C", "C", "C", "C", "C", "C", "C", "C", "C", "C", "C", "C", "C", "C", "C", "C", "C", "C", "C", "C", "C", "C", "C", "C", "C", "C", "C", "C", "C", "C", "C", "C", "C", "C", "C", "C", "C", "C", "C", "C", "C", "C", "C", "F", "F", "F", "F", "F", "F", "Nb", "Nb", "Au", "Au", "Nb", "Nb", "Nb", "Nb", "Nb", "Nb", "Au", "Au", "Nb", "Nb", "Nb", "Nb", "Nb", "Nb", "Au", "Au", "Nb", "Nb"], "cartesian_positions_angstrom": [[3.765, 2.887, -15.868], [1.244, 2.883, -15.867], [2.505, 5.717, -14.97], [5.022, 0.043, -14.97], [5.023, 4.845, -14.018], [2.505, 0.923, -14.024], [2.504, 3.699, -13.384], [5.023, 2.069, -13.393], [1.26, 1.259, -10.1], [1.27, 3.769, -10.101], [3.785, 6.297, -10.099], [1.258, 6.301, -10.092], [3.786, 1.262, -10.109], [3.79, 3.771, -10.111], [3.329, 6.296, -8.834], [1.708, 6.289, -8.827], [1.714, 1.258, -8.829], [3.335, 1.26, -8.837], [1.711, 3.777, -8.823], [3.33, 3.772, -8.838], [1.334, 5.033, -8.018], [3.7, 7.556, -8.029], [1.338, -0.001, -8.027], [3.702, 2.517, -8.027], [1.338, 2.516, -8.024], [3.697, 5.032, -8.034], [5.037, 2.516, -7.21], [-0.008, 5.038, -7.214], [5.036, -0.004, -7.215], [2.52, -0.002, -7.042], [2.522, 5.04, -7.043], [2.52, 2.518, -7.04], [5.039, 6.294, -6.282], [-0.001, 1.254, -6.286], [0.001, 3.779, -6.288], [2.516, 6.295, -6.182], [2.519, 1.258, -6.185], [2.518, 3.779, -6.187], [1.248, 6.294, -5.337], [3.79, 1.257, -5.34], [1.247, 1.258, -5.344], [3.79, 6.292, -5.343], [3.789, 3.778, -5.345], [1.247, 3.774, -5.344], [3.79, 5.035, -4.451], [1.246, 7.555, -4.451], [1.245, 5.032, -4.452], [3.79, 2.52, -4.453], [3.789, -0.003, -4.452], [1.246, 2.516, -4.452], [2.518, 0.0, -3.561], [2.518, 2.518, -3.561], [2.518, 5.036, -3.561], [0.0, 0.0, -3.561], [0.0, 2.518, -3.561], [0.0, 5.036, -3.561], [2.518, 1.259, -2.67], [2.518, 3.777, -2.67], [2.518, 6.294, -2.67], [0.0, 1.259, -2.67], [0.0, 3.777, -2.67], [5.036, 6.294, -2.67], [3.777, 6.294, -1.78], [3.777, 1.259, -1.78], [3.777, 3.777, -1.78], [1.259, 6.294, -1.78], [1.259, 1.259, -1.78], [1.259, 3.777, -1.78], [3.777, 7.553, -0.89], [3.777, 2.518, -0.89], [3.777, 5.036, -0.89], [1.259, 7.553, -0.89], [1.259, 2.518, -0.89], [1.259, 5.036, -0.89], [0.0, 5.036, 0.0], [0.0, 0.0, 0.0], [0.0, 2.518, 0.0], [2.518, 5.036, 0.0], [2.518, 0.0, 0.0], [2.518, 2.518, 0.0], [0.0, 6.294, 0.89], [0.0, 1.259, 0.89], [0.0, 3.777, 0.89], [2.518, 6.294, 0.89], [2.518, 1.259, 0.89], [2.518, 3.777, 0.89], [1.259, 3.777, 1.78], [1.259, 6.294, 1.78], [1.259, 1.259, 1.78], [3.777, 3.777, 1.78], [3.777, 6.294, 1.78], [3.777, 1.259, 1.78], [1.259, 5.036, 2.67], [1.259, 7.553, 2.67], [1.259, 2.518, 2.67], [3.777, 5.036, 2.67], [3.777, 7.553, 2.67], [3.777, 2.518, 2.67], [2.518, 2.518, 3.561], [2.518, 5.036, 3.561], [2.518, 0.0, 3.561], [5.036, 2.518, 3.561], [5.036, 5.036, 3.561], [5.036, 0.0, 3.561], [2.512, 3.776, 4.452], [0.009, 3.777, 4.451], [0.007, 6.295, 4.453], [2.511, 1.258, 4.452], [2.512, 6.295, 4.451], [0.008, 1.258, 4.451], [3.778, 3.775, 5.299], [3.778, 1.258, 5.3], [3.777, 6.293, 5.301], [1.261, 6.295, 5.391], [1.26, 3.774, 5.392], [1.259, 1.256, 5.392], [3.778, 5.034, 6.154], [3.775, 2.515, 6.154], [3.776, -0.001, 6.156], [1.26, 5.034, 6.318], [1.258, 2.516, 6.321], [1.259, 7.551, 6.323], [2.595, 5.033, 7.136], [2.593, 2.512, 7.138], [4.96, 5.034, 7.136], [2.594, 0.003, 7.141], [4.957, 2.515, 7.136], [4.958, 7.549, 7.14], [2.966, 3.772, 7.939], [4.586, 3.775, 7.938], [2.965, 6.294, 7.942], [4.586, 6.291, 7.944], [2.966, 1.259, 7.953], [4.587, 1.256, 7.946], [2.52, 3.773, 9.224], [2.512, 6.296, 9.208], [-0.005, 1.258, 9.212], [2.521, 1.257, 9.223], [5.036, 3.78, 9.216], [0.002, 6.295, 9.221], [5.054, 5.123, 12.223], [2.516, 3.49, 12.215], [2.53, 6.268, 12.877], [5.037, 2.345, 12.879], [5.045, 7.146, 13.808], [2.521, 1.468, 13.807], [3.779, 4.306, 14.698], [1.265, 4.307, 14.706], [2.523, 7.218, 15.647], [5.04, 1.386, 15.653], [5.039, 6.144, 16.538], [2.525, 2.462, 16.533], [2.519, 5.252, 17.547], [5.037, 3.354, 17.554], [1.258, 0.535, 18.422], [3.775, 0.521, 18.428], [2.515, 3.342, 19.293], [5.032, 5.259, 19.298], [5.029, 2.456, 20.312], [2.509, 6.147, 20.305], [2.511, 1.391, 21.21], [5.029, 7.208, 21.213]]}}, {"contact_face": "(100)", "contact_strains_percent": [-3.5, -3.5], "area_angstrom2": 25.4, "formula": "C92Au5F8Nb16", "electron_barrier_eV": 0.44, "hole_barrier_eV": 4.86, "interface_energy_J_per_m2": -1.86, "k_mesh": [6, 6, 1], "largest_force_eV_per_angstrom": 0.315, "relaxation_settled": true, "thickest_mixed_layer_angstrom": 0.0, "contact_atoms": 21, "contact_atoms_over_3.6_angstrom_from_the_semiconductors": 21, "structure_from_the_learned_potential": {"lattice_angstrom": [[5.035, 0.0, 0.0], [0.0, 5.035, 0.0], [1.254, 1.207, 39.287]], "species": ["Nb", "Nb", "Nb", "Au", "Nb", "F", "F", "F", "F", "C", "C", "C", "C", "C", "C", "C", "C", "C", "C", "C", "C", "C", "C", "C", "C", "C", "C", "C", "C", "C", "C", "C", "C", "C", "C", "C", "C", "C", "C", "C", "C", "C", "C", "C", "C", "C", "C", "C", "C", "C", "C", "C", "C", "C", "C", "C", "C", "C", "C", "C", "C", "C", "C", "C", "C", "C", "C", "C", "C", "C", "C", "C", "C", "C", "C", "C", "C", "C", "C", "C", "C", "C", "C", "C", "C", "C", "C", "C", "C", "C", "C", "C", "C", "C", "C", "C", "C", "C", "C", "C", "C", "F", "F", "F", "F", "Nb", "Au", "Nb", "Nb", "Nb", "Au", "Nb", "Nb", "Nb", "Nb", "Nb", "Au", "Nb", "Au", "Nb", "Nb"], "cartesian_positions_angstrom": [[1.253, 2.775, -15.58], [0.058, 0.252, -14.372], [2.449, 0.252, -14.363], [3.769, 2.769, -14.252], [1.248, 2.759, -12.953], [2.512, 3.786, -10.998], [0.017, 1.263, -11.004], [0.016, 3.795, -11.0], [2.515, 1.258, -11.001], [5.039, 1.714, -9.695], [2.518, 3.318, -9.687], [2.518, 1.712, -9.695], [5.043, 3.321, -9.689], [3.779, 1.336, -8.916], [3.78, 3.703, -8.917], [1.263, 3.698, -8.909], [1.261, 1.336, -8.911], [1.26, -0.001, -8.096], [3.776, 5.038, -8.098], [1.261, 2.515, -7.917], [3.778, 2.518, -7.921], [5.036, 5.036, -7.171], [2.518, 5.036, -7.17], [2.52, 2.517, -7.064], [0.001, 2.52, -7.065], [2.518, 1.243, -6.224], [0.001, 1.243, -6.227], [5.034, 3.794, -6.228], [2.52, 3.794, -6.227], [1.257, 3.792, -5.34], [3.779, 1.244, -5.338], [1.26, 1.244, -5.337], [3.776, 3.792, -5.337], [1.259, 2.519, -4.455], [3.778, 2.518, -4.455], [1.258, 5.036, -4.443], [3.776, -0.0, -4.443], [2.518, 2.518, -3.561], [2.518, 0.0, -3.561], [0.0, 2.518, -3.561], [0.0, 0.0, -3.561], [2.518, 3.777, -2.67], [2.518, 1.259, -2.67], [0.0, 3.777, -2.67], [0.0, 1.259, -2.67], [3.777, 1.259, -1.78], [3.777, 3.777, -1.78], [1.259, 1.259, -1.78], [1.259, 3.777, -1.78], [3.777, 2.518, -0.89], [3.777, 5.036, -0.89], [1.259, 2.518, -0.89], [1.259, 5.036, -0.89], [0.0, 0.0, 0.0], [0.0, 2.518, 0.0], [2.518, 0.0, 0.0], [2.518, 2.518, 0.0], [0.0, 1.259, 0.89], [0.0, 3.777, 0.89], [2.518, 1.259, 0.89], [2.518, 3.777, 0.89], [1.259, 3.777, 1.78], [1.259, 1.259, 1.78], [3.777, 3.777, 1.78], [3.777, 1.259, 1.78], [1.259, 0.0, 2.67], [1.259, 2.518, 2.67], [3.777, 0.0, 2.67], [3.777, 2.518, 2.67], [2.518, 2.518, 3.561], [2.518, 0.0, 3.561], [5.036, 2.518, 3.561], [5.036, 0.0, 3.561], [5.035, 3.778, 4.441], [-0.001, 1.258, 4.444], [2.516, 1.259, 4.453], [2.518, 3.776, 4.449], [3.79, 3.782, 5.334], [1.244, 3.776, 5.333], [3.788, 1.259, 5.336], [1.245, 1.258, 5.338], [1.24, 5.033, 6.225], [1.24, 2.519, 6.223], [3.786, 2.521, 6.221], [3.787, 5.038, 6.227], [2.513, 5.038, 7.064], [2.514, 2.519, 7.062], [5.031, 5.035, 7.168], [5.03, 2.518, 7.165], [2.513, 1.261, 7.918], [2.513, 3.777, 7.916], [5.034, 1.26, 8.093], [5.032, 3.776, 8.094], [1.331, 1.26, 8.91], [3.696, 1.259, 8.909], [3.694, 3.776, 8.908], [1.333, 3.78, 8.909], [1.713, 5.038, 9.685], [3.313, 5.034, 9.679], [3.318, 2.518, 9.687], [1.714, 2.519, 9.684], [3.777, 2.516, 10.996], [1.269, 2.524, 10.999], [3.759, 0.004, 10.996], [1.267, 0.006, 11.004], [2.511, 3.948, 12.924], [5.033, 3.965, 14.205], [3.714, 1.448, 14.335], [1.319, 1.448, 14.344], [2.517, 3.973, 15.546], [2.521, 1.455, 16.982], [5.036, 0.178, 16.92], [5.037, 2.738, 16.935], [2.516, 3.975, 18.265], [1.272, 1.46, 19.62], [3.762, 1.461, 19.635], [5.034, 3.979, 19.624], [2.514, 3.982, 20.983], [2.51, 1.464, 22.276], [5.027, 0.185, 22.32], [5.028, 2.746, 22.316]]}, "structure_relaxed_in_r2scan": {"lattice_angstrom": [[5.035, 0.0, 0.0], [0.0, 5.035, 0.0], [1.156, 1.251, 40.838]], "species": ["Nb", "Nb", "Nb", "Au", "Nb", "F", "F", "F", "F", "C", "C", "C", "C", "C", "C", "C", "C", "C", "C", "C", "C", "C", "C", "C", "C", "C", "C", "C", "C", "C", "C", "C", "C", "C", "C", "C", "C", "C", "C", "C", "C", "C", "C", "C", "C", "C", "C", "C", "C", "C", "C", "C", "C", "C", "C", "C", "C", "C", "C", "C", "C", "C", "C", "C", "C", "C", "C", "C", "C", "C", "C", "C", "C", "C", "C", "C", "C", "C", "C", "C", "C", "C", "C", "C", "C", "C", "C", "C", "C", "C", "C", "C", "C", "C", "C", "C", "C", "C", "C", "C", "C", "F", "F", "F", "F", "Nb", "Au", "Nb", "Nb", "Nb", "Au", "Nb", "Nb", "Nb", "Nb", "Nb", "Au", "Nb", "Au", "Nb", "Nb"], "cartesian_positions_angstrom": [[1.263, 2.675, -16.548], [0.011, 0.174, -15.34], [2.428, 0.173, -15.347], [3.779, 2.674, -14.995], [1.265, 2.708, -14.027], [2.516, 3.793, -10.985], [0.001, 1.263, -10.986], [-0.002, 3.782, -10.982], [2.51, 1.254, -10.986], [5.032, 1.712, -9.715], [2.514, 3.331, -9.716], [2.516, 1.714, -9.718], [5.034, 3.329, -9.712], [3.773, 1.343, -8.912], [3.773, 3.701, -8.916], [1.258, 3.701, -8.911], [1.258, 1.345, -8.913], [1.254, 0.006, -8.104], [3.772, 5.04, -8.101], [1.258, 2.521, -7.925], [3.774, 2.522, -7.928], [5.032, 5.04, -7.176], [2.512, 5.04, -7.175], [2.518, 2.521, -7.072], [-0.003, 2.52, -7.073], [2.516, 1.25, -6.23], [0.0, 1.249, -6.232], [5.034, 3.793, -6.235], [2.516, 3.794, -6.232], [1.256, 3.793, -5.343], [3.777, 1.245, -5.343], [1.257, 1.245, -5.34], [3.776, 3.793, -5.343], [1.259, 2.52, -4.458], [3.776, 2.519, -4.459], [1.259, 5.036, -4.445], [3.776, 0.002, -4.446], [2.518, 2.518, -3.561], [2.518, 0.0, -3.561], [0.0, 2.518, -3.561], [0.0, 0.0, -3.561], [2.518, 3.777, -2.67], [2.518, 1.259, -2.67], [0.0, 3.777, -2.67], [0.0, 1.259, -2.67], [3.777, 1.259, -1.78], [3.777, 3.777, -1.78], [1.259, 1.259, -1.78], [1.259, 3.777, -1.78], [3.777, 2.518, -0.89], [3.777, 5.036, -0.89], [1.259, 2.518, -0.89], [1.259, 5.036, -0.89], [0.0, 0.0, 0.0], [0.0, 2.518, 0.0], [2.518, 0.0, 0.0], [2.518, 2.518, 0.0], [0.0, 1.259, 0.89], [0.0, 3.777, 0.89], [2.518, 1.259, 0.89], [2.518, 3.777, 0.89], [1.259, 3.777, 1.78], [1.259, 1.259, 1.78], [3.777, 3.777, 1.78], [3.777, 1.259, 1.78], [1.259, 0.0, 2.67], [1.259, 2.518, 2.67], [3.777, 0.0, 2.67], [3.777, 2.518, 2.67], [2.518, 2.518, 3.561], [2.518, 0.0, 3.561], [5.036, 2.518, 3.561], [5.036, 0.0, 3.561], [5.037, 3.777, 4.447], [0.001, 1.259, 4.448], [2.518, 1.259, 4.46], [2.518, 3.777, 4.458], [3.792, 3.777, 5.347], [1.246, 3.774, 5.346], [3.792, 1.257, 5.348], [1.244, 1.257, 5.35], [1.244, 5.033, 6.238], [1.245, 2.518, 6.24], [3.792, 2.517, 6.237], [3.791, 5.035, 6.241], [2.516, 5.037, 7.08], [2.52, 2.517, 7.079], [5.037, 5.029, 7.185], [5.034, 2.514, 7.187], [2.52, 1.259, 7.936], [2.521, 3.777, 7.932], [5.032, 1.253, 8.112], [5.036, 3.773, 8.113], [1.336, 1.249, 8.922], [3.697, 1.256, 8.929], [3.698, 3.767, 8.922], [1.341, 3.763, 8.921], [1.711, 5.025, 9.72], [3.325, 5.027, 9.722], [3.331, 2.514, 9.738], [1.714, 2.506, 9.726], [3.798, 2.517, 11.006], [1.251, 2.505, 10.993], [3.78, 0.0, 10.995], [1.254, -0.003, 10.99], [2.545, 3.959, 13.664], [5.064, 3.93, 14.654], [3.792, 1.427, 14.971], [1.377, 1.427, 14.976], [2.542, 3.93, 16.197], [2.597, 1.428, 17.6], [5.089, 0.152, 17.43], [5.082, 2.7, 17.601], [2.524, 3.973, 18.884], [1.232, 1.472, 20.108], [3.725, 1.472, 20.366], [4.997, 4.026, 20.234], [2.434, 3.972, 21.585], [2.363, 1.424, 22.874], [4.907, 0.146, 23.055], [4.912, 2.696, 22.858]]}}], "notes_on_the_results": {"notes": ["the relaxation of cell 1 stopped before it had settled, so those values aren't a fully relaxed interface's"]}, "run_times": ["structure search with the learned potential PET-MAD, 2 runs (121 to 162 atoms): 648 to 1,285 s each on 16 vCPUs (AMD EPYC, Intel Xeon).", "r²SCAN relaxation in our DFT code, 2 runs (121 to 162 atoms): 476 to 620 s each on 16 vCPUs (AMD EPYC).", "r²SCAN single point in our DFT code, 2 runs (121 to 162 atoms): 291 to 540 s each on 16 vCPUs (AMD EPYC)."]}